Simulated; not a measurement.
{"material": "ZrO2 with La on 6.25% of the cation sites and compensating vacancies on 1.56% of the O sites, as a (111) film at +1% biaxial strain", "wanted": "its permittivity, stiffness and piezoelectric constants", "series": ["Fluorite oxides with 2 La on cation sites and 1 anion vacancy, in a cell of 32 formula units, as a (111) film at +1% strain: the host changes", "ZrO2 with 2 X on cation sites and 1 anion vacancy, in a cell of 32 formula units, as a (111) film at +1% strain: the element X changes", "ZrO2 with 2 La on cation sites and 1 anion vacancy, in a cell of 32 formula units, as a (111) film: the strain changes"], "method": "Plane-wave PAW DFT in our DFT code, at 0 K, in a neutral periodic cell of 32 formula units, Zr30La2O63, with a smooth cutoff centred at 570 eV (510 in HSE06). Structures were searched with the learned potential PET-MAD, and relaxed on the forces of r²SCAN+rVV10. The cations are in one fixed quasi-random arrangement. Vacancies and guest anions are on the lowest sites that a search of each stress-free phase found. The search for the tetragonal phase leans against forms in which Hf and Zr lose their eighth bond, so such a form can lie lower. The film is a bulk cell with no surfaces, whose plane is held at this strain from the same composition's stress-free polar phase (positive is tensile). It can stretch and shear out of that plane. The other phases are clamped to that plane, each in the lowest of the orientations that fit it best. One that wasn't found may last in an orientation that fits less well. Values in r²SCAN, PBEsol and LDA are each relaxed again in that functional, on its own lattice. Gaps are between the last filled and the first empty level on four k-points that include Γ, after a search for lower electronic states, and HSE06's are on the r²SCAN+rVV10 structures. Optical permittivities and Born charges are by perturbation theory, on k-points that our DFT code refines. The ions' harmonic response, the stiffness and the Berry phases are by finite differences on the k-point (¼, ¼, ¼).", "definitions": "Permittivities are relative and at fixed strain, stiffnesses are at fixed field, and piezoelectric constants are the proper ones. All are those of one domain, with no part from moving walls, hopping defects or a change of phase. Axes 1, 2 and 3 are x, y and z, which lie along or near each cell's a, b and c. In the polar phase a is the long axis, and c points along the polarisation as counted from the fluorite structure. The tetragonal phase has a cell like the fluorite's, and its fourfold axis is that of its largest shift, which is usually a. d33f is along the normal of the film, with the plane across it clamped. A mean is a third of the trace. Stiffnesses are the slopes of the stress in the strained state, and C13 is that of σ3. The effective polar frequency is that at which one vibration with all the Born charges' strength would give the ions' part of the permittivity. The shifts are means along axis 3, for a field or a strain along it, and linearity is tested only there. Coordinations are Hoppe's effective ones.", "known_errors": ["Mean errors of r²SCAN+rVV10 against measurements at room temperature, with marks that were set beforehand: monoclinic and polar fluorites' static permittivity, 17% on 4 values (mark 25%); bulk yttria-stabilised zirconia's static permittivity, 21% on 4 values (mark 20%) and 44% on 1 change with doping, which misses; doped tetragonal and cubic films' static permittivity, 41% on 6 values (mark 25%), which misses; yttria-stabilised zirconia's optical permittivity, 9% on 1 value (mark 10%).", "For HfO2 and its alloys alone, the sizes were off by these amounts: static permittivity −31 to +145% (8 values).", "For ZrO2 and its alloys alone, the sizes were off by these amounts: static permittivity −11 to +27% (6 values); optical permittivity +9% (1 value).", "Laboratories differ by up to about half on these permittivities. Stiffnesses, piezoelectric constants, strained films and uncompensated vacancies weren't checked against measurements.", "Against denser k-meshes, in one or two doped cells, the semilocal permittivities, stiffnesses and e33 moved by 0.2% at most, and the shears' e by under 2%, but the one k-point splits tetragonal HfO2's two equal principal values by up to 6%.", "In 16 polar cells VASP, along our DFT code's patterns of shifts, differed on average by 2.9% in the ions' part of ε33, 3.7% in e33 and 0.6% in C33.", "In 3 doped hafnias, the standard deviation between two or three quasi-random arrangements was 0 to 2% in the monoclinic phase's mean static permittivity, 1 to 5% in the polar one's, 18 to 39% in the tetragonal one's and 7 to 43% in e33.", "In 5 doped zirconias, the standard deviation between two or three quasi-random arrangements was 0 to 1% in the monoclinic phase's mean static permittivity, 1 to 10% in the polar one's, 2 to 7% in the tetragonal one's and 3 to 32% in e33."], "doubts": ["Some of these results are doubtful; see the notes after them."], "phases": {"polar orthorhombic (Pca2₁)": {"mean_static_permittivity": {"r²SCAN+rVV10": 27.8, "r²SCAN": 28.9, "PBEsol": 29.2, "LDA": 27.3}, "static_permittivity_normal_to_the_film": {"r²SCAN+rVV10": 27.3, "r²SCAN": 28.2, "PBEsol": 28.7, "LDA": 27.2}, "static_permittivity_11_22_33": {"r²SCAN+rVV10": [23.0, 28.7, 31.7], "r²SCAN": [23.5, 30.2, 32.8], "PBEsol": [24.3, 30.9, 32.5], "LDA": [22.8, 28.5, 30.5]}, "mean_optical_permittivity": {"r²SCAN+rVV10": 5.01, "r²SCAN": 4.98, "PBEsol": 5.46, "LDA": 5.45}, "e33_C_per_m2": {"r²SCAN+rVV10": -1.55, "r²SCAN": -1.44, "PBEsol": -1.46, "LDA": -1.64}, "e31_C_per_m2": {"r²SCAN+rVV10": -2.06, "r²SCAN": -2.45, "PBEsol": -1.86, "LDA": -1.3}, "e32_C_per_m2": {"r²SCAN+rVV10": -2.06, "r²SCAN": -2.08, "PBEsol": -1.89, "LDA": -1.75}, "e15_C_per_m2": {"r²SCAN+rVV10": -0.33, "r²SCAN": -0.42, "PBEsol": -0.32, "LDA": -0.18}, "e24_C_per_m2": {"r²SCAN+rVV10": 0.69, "r²SCAN": 0.67, "PBEsol": 0.74, "LDA": 0.77}, "d33f_pm_per_V": {"r²SCAN+rVV10": -2.6, "r²SCAN": -2.64, "PBEsol": -1.95, "LDA": -1.33}, "C11_C22_C33_GPa": {"r²SCAN+rVV10": [310, 345, 348], "r²SCAN": [281, 343, 349], "PBEsol": [303, 338, 339], "LDA": [344, 357, 353]}, "C23_C13_C12_GPa": {"r²SCAN+rVV10": [115, 93, 116], "r²SCAN": [113, 82, 103], "PBEsol": [114, 94, 117], "LDA": [123, 113, 138]}, "C44_C55_C66_GPa": {"r²SCAN+rVV10": [78, 69, 99], "r²SCAN": [76, 61, 93], "PBEsol": [73, 64, 94], "LDA": [78, 73, 103]}, "gap_eV": {"r²SCAN+rVV10": 3.86, "r²SCAN": 3.89, "PBEsol": 3.41, "LDA": 3.39, "HSE06": 4.92}, "lattice_constants_A": {"r²SCAN+rVV10": [5.32, 5.107, 5.147], "r²SCAN": [5.337, 5.12, 5.161], "PBEsol": [5.303, 5.097, 5.135], "LDA": [5.256, 5.061, 5.095]}, "what_explains_them_in_r²SCAN+rVV10": {"angles_deg": [90.7, 90.7, 90.7], "volume_per_cation_site_A3": 34.95, "density_g_per_cm3": 5.972, "by_element": {"La": {"coordination": 6.6, "bond_A": 2.404, "bader_charge_e": 2.14, "mean_born_charge_e": 4.3, "shift_against_O_pm_per_MV_per_cm": 1.33, "shift_against_O_pm_per_percent_of_strain": -2.15}, "Zr": {"coordination": 6.5, "bond_A": 2.149, "bader_charge_e": 2.68, "mean_born_charge_e": 5.35, "shift_against_O_pm_per_MV_per_cm": 1.15, "shift_against_O_pm_per_percent_of_strain": -1.12}, "O": {"coordination": 3.3, "bond_A": 2.154, "bader_charge_e": -1.35, "mean_born_charge_e": -2.68}}, "mean_stress_in_the_plane_GPa": 3.2, "anions'_mean_polar_shift_A": 0.265, "vacancies'_and_guest_anions'_sites": [{"what": "anion vacancy", "bonded_sites": ["La", "Zr", "Zr"], "nearest_dopant_A": 2.1}], "effective_polar_frequency_per_cm": 280, "ions'_part_of_the_permittivity_33": {"linear": 26.7, "between fields of ±1 MV/cm": 26.8}, "with_the_ions_clamped": {"e33_C_per_m2": 0.6, "C33_GPa": 399}, "ions'_part_of_e33_C_per_m2": {"linear": -2.15, "between strains of ±0.5%": -2.15}}}, "tetragonal (P4₂/nmc)": {"orientation": "It has its fourfold axis at about 55° to the film's normal.", "mean_static_permittivity": {"r²SCAN+rVV10": 46.4, "r²SCAN": 40.8, "PBEsol": 50.6, "LDA": 40.3}, "static_permittivity_normal_to_the_film": {"r²SCAN+rVV10": 37.3, "r²SCAN": 32.3, "PBEsol": 41.7, "LDA": 34.1}, "static_permittivity's_principal_values": {"r²SCAN+rVV10": [21.2, 47.5, 70.5], "r²SCAN": [21.6, 39.7, 61.2], "PBEsol": [23.1, 52.0, 76.7], "LDA": [22.9, 44.1, 54.0]}, "mean_optical_permittivity": {"r²SCAN+rVV10": 5.03, "r²SCAN": 4.97, "PBEsol": 5.49, "LDA": 5.5}, "gap_eV": {"r²SCAN+rVV10": 4.43, "r²SCAN": 4.4, "PBEsol": 3.9, "LDA": 3.89, "HSE06": 5.55}, "lattice_constants_A": {"r²SCAN+rVV10": [5.249, 5.138, 5.138], "r²SCAN": [5.278, 5.147, 5.16], "PBEsol": [5.225, 5.126, 5.127], "LDA": [5.172, 5.088, 5.088]}, "share_of_Hf_and_Zr_with_eight_bonds_of_those_that_vacancies_allow": {"r²SCAN+rVV10": 0.8, "r²SCAN": 0.46, "PBEsol": 0.76, "LDA": 0.88}, "what_explains_them_in_r²SCAN+rVV10": {"angles_deg": [90.5, 91.6, 91.2], "volume_per_cation_site_A3": 34.63, "density_g_per_cm3": 6.028, "by_element": {"La": {"coordination": 7.6, "bond_A": 2.439, "bader_charge_e": 2.15, "mean_born_charge_e": 4.25, "shift_against_O_pm_per_MV_per_cm": 1.36}, "Zr": {"coordination": 6.4, "bond_A": 2.15, "bader_charge_e": 2.69, "mean_born_charge_e": 5.4, "shift_against_O_pm_per_MV_per_cm": 2.22}, "O": {"coordination": 3.2, "bond_A": 2.16, "bader_charge_e": -1.35, "mean_born_charge_e": -2.71}}, "mean_stress_in_the_plane_GPa": 2.5, "anions'_mean_tetragonal_shift_along_a_b_c_A": [0.23, 0.05, 0.02], "vacancies'_and_guest_anions'_sites": [{"what": "anion vacancy", "bonded_sites": ["La", "Zr", "Zr", "Zr"], "nearest_dopant_A": 2.1}], "effective_polar_frequency_per_cm": 209, "ions'_part_of_the_permittivity_33": {"linear": 52.0, "between fields of ±1 MV/cm": 52.1}}}, "monoclinic (P2₁/c)": {"orientation": "It has its long axis (when stress-free) at about 55° to the film's normal, its twofold axis at about 55° to the film's normal and the normal within its obtuse angle.", "mean_static_permittivity": {"r²SCAN+rVV10": 22.1, "r²SCAN": 22.5, "PBEsol": 22.8, "LDA": 21.5}, "static_permittivity_normal_to_the_film": {"r²SCAN+rVV10": 23.3, "r²SCAN": 23.6, "PBEsol": 23.8, "LDA": 22.3}, "static_permittivity's_principal_values": {"r²SCAN+rVV10": [19.9, 22.4, 24.1], "r²SCAN": [19.8, 23.2, 24.5], "PBEsol": [20.2, 23.4, 24.9], "LDA": [19.5, 21.7, 23.3]}, "mean_optical_permittivity": {"r²SCAN+rVV10": 5.02, "r²SCAN": 4.99, "PBEsol": 5.47, "LDA": 5.46}, "gap_eV": {"r²SCAN+rVV10": 3.93, "r²SCAN": 3.99, "PBEsol": 3.48, "LDA": 3.43, "HSE06": 4.98}, "lattice_constants_A": {"r²SCAN+rVV10": [5.141, 5.34, 4.992], "r²SCAN": [5.162, 5.351, 5.004], "PBEsol": [5.127, 5.332, 4.976], "LDA": [5.077, 5.296, 4.941]}, "what_explains_them_in_r²SCAN+rVV10": {"angles_deg": [89.8, 94.6, 90.1], "volume_per_cation_site_A3": 34.15, "density_g_per_cm3": 6.112, "by_element": {"La": {"coordination": 6.1, "bond_A": 2.372, "bader_charge_e": 2.13, "mean_born_charge_e": 4.35, "shift_against_O_pm_per_MV_per_cm": 0.73}, "Zr": {"coordination": 6.6, "bond_A": 2.135, "bader_charge_e": 2.67, "mean_born_charge_e": 5.3, "shift_against_O_pm_per_MV_per_cm": 0.62}, "O": {"coordination": 3.3, "bond_A": 2.137, "bader_charge_e": -1.34, "mean_born_charge_e": -2.66}}, "mean_stress_in_the_plane_GPa": -4.1, "vacancies'_and_guest_anions'_sites": [{"what": "anion vacancy", "bonded_sites": ["La", "Zr", "Zr"], "nearest_dopant_A": 2.1}], "effective_polar_frequency_per_cm": 326, "ions'_part_of_the_permittivity_33": {"linear": 17.7, "between fields of ±1 MV/cm": 17.7}}}}, "changes": {"from": "ZrO2 with La on 6.25% of the cation sites and compensating vacancies on 1.56% of the O sites, as a (111) film at 0% biaxial strain", "the polar phase's static permittivity normal to the film": {"r²SCAN+rVV10": 0.8, "r²SCAN": 0.8, "PBEsol": 0.9, "LDA": 1.1, "methods_agree_on_the_sign": "yes"}, "the polar phase's e33, in C/m²": {"r²SCAN+rVV10": 0.07, "r²SCAN": -0.01, "PBEsol": 0.06, "LDA": 0.13, "methods_agree_on_the_sign": "too close to tell"}, "the polar phase's d33 with its plane clamped, in pm/V": {"r²SCAN+rVV10": 1.02, "r²SCAN": 1.24, "PBEsol": 1.23, "LDA": 1.26, "methods_agree_on_the_sign": "yes"}, "the tetragonal phase's static permittivity normal to the film, with its fourfold axis at about 55° to the film's normal": {"r²SCAN+rVV10": -11.7, "r²SCAN": -16.4, "PBEsol": -5.5, "LDA": -15.2, "methods_agree_on_the_sign": "yes"}, "the monoclinic phase's static permittivity normal to the film, with its long axis (when stress-free) at about 55° to the film's normal, its twofold axis at about 55° to the film's normal and the normal within its obtuse angle": {"PBEsol": -1.0, "LDA": -0.9, "methods_agree_on_the_sign": "yes", "note": "In at least one method the other case's monoclinic cell is far from its pure phase."}}, "r²SCAN+rVV10_structure_of_the_polar_phase": {"cell_A": [[10.639, -0.061, -0.066], [-0.067, 10.214, -0.066], [-0.067, -0.061, 10.294]], "fractional_positions": {"La": "0.9926 0.9985 0.9938; 0.7544 0.5066 0.7512", "Zr": "0.9851 0.9906 0.5012; 0.0202 0.7517 0.7433; 0.0191 0.7563 0.2474; 0.9878 0.4884 0.0002; 0.9846 0.4894 0.4979; 0.0128 0.2605 0.7485; 0.0156 0.2624 0.2536; 0.7626 0.9860 0.7428; 0.7665 0.9964 0.2559; 0.7386 0.7673 0.0176; 0.7371 0.7606 0.4937; 0.7662 0.4913 0.2503; 0.7337 0.2568 0.0023; 0.7353 0.2548 0.4996; 0.4850 0.9906 0.9985; 0.4834 0.9930 0.4968; 0.4952 0.7615 0.7385; 0.5134 0.7572 0.2471; 0.4867 0.4878 0.0060; 0.4878 0.4873 0.5050; 0.5131 0.2508 0.7505; 0.5156 0.2578 0.2507; 0.2598 0.9928 0.7512; 0.2663 0.9942 0.2493; 0.2391 0.7532 0.9999; 0.2348 0.7582 0.4967; 0.2689 0.4872 0.7507; 0.2689 0.4925 0.2547; 0.2349 0.2625 0.0057; 0.2348 0.2558 0.5013", "O": "0.8495 0.8383 0.8649; 0.8862 0.8522 0.6221; 0.8656 0.8592 0.3759; 0.8768 0.8486 0.1341; 0.9500 0.5885 0.8198; 0.8282 0.5973 0.5496; 0.9367 0.5884 0.3101; 0.8110 0.5864 0.0478; 0.8718 0.3410 0.8805; 0.8861 0.3550 0.6207; 0.8626 0.3582 0.3749; 0.8859 0.3635 0.1292; 0.9255 0.0874 0.7900; 0.8104 0.0821 0.5592; 0.9345 0.0943 0.3236; 0.8089 0.1000 0.0865; 0.6095 0.8579 0.8745; 0.6282 0.8866 0.6226; 0.6120 0.8905 0.3748; 0.6334 0.9003 0.1270; 0.5888 0.6429 0.5976; 0.6851 0.6613 0.3168; 0.5736 0.6559 0.0749; 0.6071 0.3776 0.8820; 0.6278 0.3777 0.6198; 0.6164 0.3956 0.3744; 0.6352 0.3919 0.1271; 0.6760 0.1405 0.8316; 0.5696 0.1490 0.5782; 0.6780 0.1584 0.3254; 0.5616 0.1584 0.0755; 0.3612 0.8577 0.8709; 0.3799 0.8620 0.6186; 0.3622 0.8583 0.3703; 0.3910 0.8580 0.1205; 0.4581 0.5905 0.8291; 0.3327 0.6014 0.5834; 0.4364 0.5961 0.3329; 0.3255 0.5938 0.0792; 0.3632 0.3585 0.8765; 0.3858 0.3566 0.6268; 0.3664 0.3592 0.3787; 0.3846 0.3570 0.1290; 0.4288 0.0884 0.8236; 0.3180 0.0951 0.5768; 0.4323 0.0944 0.3259; 0.3168 0.0896 0.0717; 0.1230 0.8763 0.8632; 0.1355 0.8930 0.6190; 0.1135 0.8920 0.3744; 0.1470 0.8814 0.1300; 0.1963 0.6502 0.8228; 0.0770 0.6538 0.5703; 0.1843 0.6560 0.3240; 0.0679 0.6599 0.0679; 0.1181 0.3896 0.8775; 0.1377 0.3925 0.6275; 0.1170 0.3934 0.3777; 0.1386 0.4063 0.1277; 0.1722 0.1486 0.8346; 0.0686 0.1594 0.5706; 0.1844 0.1577 0.3259; 0.0764 0.1792 0.0863"}}, "notes_on_the_results": {"doubts": ["In r²SCAN and PBEsol the tetragonal cell has distorted with the cell's own period, and only 46 to 76% of the Hf and Zr that could have eight bonds keep them. That can halve its permittivity."]}, "run_times": ["one phase's search with PET-MAD, and its r²SCAN+rVV10 relaxations in our DFT code, 6 runs (95 atoms): 707 to 3,604 s each on 4 vCPUs (AMD EPYC).", "one phase's r²SCAN+rVV10 relaxations in our DFT code as a clamped film, with starts and steps from PET-MAD, 3 runs (95 atoms): 117 to 614 s each on 8 vCPUs (AMD EPYC, Intel Xeon).", "r²SCAN+rVV10 relaxations and responses to fields and strains, for 3 phases, in our DFT code (95 atoms): 5,410 s on 16 vCPUs (Intel Xeon).", "the phases relaxed again in r²SCAN, in our DFT code, with steps from PET-MAD (95 atoms): 347 s on 8 vCPUs (Intel Xeon).", "r²SCAN relaxations and responses to fields and strains, for 3 phases, in our DFT code (95 atoms): 1,656 s on 16 vCPUs (AMD EPYC).", "the phases relaxed again in PBEsol, in our DFT code, with steps from PET-MAD (95 atoms): 129 s on 8 vCPUs (AMD EPYC).", "PBEsol relaxations and responses to fields and strains, for 3 phases, in our DFT code (95 atoms): 2,613 s on 16 vCPUs (Intel Xeon).", "the phases relaxed again in LDA, in our DFT code, with steps from PET-MAD (95 atoms): 300 s on 8 vCPUs (Intel Xeon).", "LDA relaxations and responses to fields and strains, for 3 phases, in our DFT code (95 atoms): 823 s on 16 vCPUs (AMD EPYC).", "HSE06 single points in our DFT code, with a search for lower electronic states (95 atoms): 865 s on 16 vCPUs (Intel Xeon)."]}